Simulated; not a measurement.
{"formula": "Cu3AsS4", "space_group": "P-43m", "property": "dilute substitutional solute", "of": {"solute": "Si"}, "method": {"name": "r²SCAN supercell, relaxed in a fixed cell and corrected for its strain", "program": "dft", "known_error": "In pure non-magnetic metals, plain r²SCAN missed 22 measured heats of solution by 0.13 eV on average and up to 0.5, 32 changes of volume by 0.6 Å³ and up to 3.8, with transition metals' the worst, and 18 bindings with a vacancy by 0.07 eV and up to 0.2, and all three heats at saturation were 0.3 to 0.7 eV too high; no compound was checked."}, "notes": ["One atom of Si took the place of one of As or Cu or S in a supercell of 64 atoms that repeats every 10.5 Å, and the atoms were relaxed in the fixed cell. Each of three unlike sites was calculated.", "The remaining notes are on the crystal's structure and ground state.", "A real form can lie above another if it is made at high pressure or temperature. DFT can also misrank two forms, as r²SCAN puts rutile above anatase, and hcp Co above bcc.", "r²SCAN puts Cu's and Ag's filled d levels too high, so such a compound's gap is typically 0.6 to 1.1 eV too narrow, and can close."], "structure": {"cell": {"a": 5.259}, "sites": [["Cu", "3c", 0, 0.5, 0.5], ["As", "1a", 0, 0, 0], ["S", "4e", 0.2525, 0.2525, 0.2525]], "relaxed_in": "r²SCAN", "starting_structure": "a calculated one from the Materials Project"}, "values": {"replaces": "As", "heat_of_solution_from_its_element_eV": -2.75, "chemical_potential_of_the_replaced_atom_for_that_heat_from_its_element_eV": -0.7, "heat_of_solution_at_saturation_eV": -0.21, "change_of_volume_Å3_per_solute_atom": -7.1}, "ground_state": {"method": "r²SCAN", "program": "dft", "energy_above_hull_meV_per_atom": 37, "magnetic_order": "none"}, "notes_on_the_results": {"notes": ["Its heat of solution on As is −2.75 eV, counted from Si (space group Fd-3m), so dissolving it gives off heat. By these energies the host lies above a mixture of other phases, and so can't grow in equilibrium. The conditions that those would set stand in for its growth, with a chemical potential, counted from the element at 0 K, of −0.70 eV for As. The heat would be −0.81 eV on Cu and 1.77 eV on S. At saturation the heat on As is −0.21 eV, with chemical potentials, counted from the elements at 0 K, of −2.53 eV for Si and −0.70 eV for As, in equilibrium with elemental S, solid Cu₉As₄S₁₂ (structure by analogy), solid CuS from our own calculations and solid Cu₃SiS₄ from Alexandria. That heat depends on how stable solid Cu₉As₄S₁₂, solid CuS and solid Cu₃SiS₄ really are, for which only a predicted structure was used. With little or no cost even then, it may dissolve far beyond the dilute limit, or form a compound that isn't listed. The host lies 37 meV per atom above its competing phases of other formulas, and is taken as level with them for the chemical potentials, which is a convention: setting them by the host and some of those phases could move a heat by many times that much.", "With the Si on As, relaxing moves the nearest atoms: 4 S by 0.13 Å inwards. The Si stays on the site, and as nearest neighbours has 4 S at 2.17 Å. By the cell's stress and the host's bulk modulus, each atom of Si would shrink the crystal by 7.1 Å³, or 39% of a mean atom's volume. This state has no moments, and no run started with one on the solute.", "On Cu the Si would change the volume by +14.5 Å³, and has 4 S at 2.12 Å. On S it would change the volume by +4.9 Å³, and has 3 Cu at 2.30 Å and 1 As at 2.46 Å.", "No site between the atoms was calculated. Each cell was relaxed again after the Si had been pushed 0.3 Å off its place, so that no symmetry could hold it. That gained no more than 0.02 eV. A lower form may still have been missed. Zero-point motion and the entropy of vibrations are left out.", "The remaining notes are on the crystal's structure and ground state.", "Another structure of this formula, one built by analogy with a form of Cu₃SbS₄, in space group I-42m, lies 14 meV per atom below the crystal."]}, "run_times": {"this_property": ["Choice of a supercell: 2 s on 16 vCPUs (AMD EPYC).", "r²SCAN single point (8 atoms, 1,024 k-points): 18 s on 4 vCPUs (Intel Xeon 6975P-C).", "r²SCAN single point, 2 runs (8 atoms, 1,024 k-points): 12 to 19 s each on 4 vCPUs (AMD EPYC).", "r²SCAN single point, 8 runs (64 atoms): from 39 s (3×3×3 k-mesh, spin-polarised) to 4.0 min (128 k-points) on 16 vCPUs (AMD EPYC), summing to 12 min.", "r²SCAN relaxation in a fixed cell, 10 runs (64 atoms, 3×3×3 k-mesh): from 31 s (5 steps) to 3.8 min (10 steps) on 16 vCPUs (AMD EPYC), summing to 14 min.", "Together these used 7.0 vCPU-hours.", "Its runs, timed or not, include those on the perfect crystal, but not any shared ones behind its elements' energies and its competing phases."]}}